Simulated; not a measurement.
{"formula": "HfPd2Bi", "space_group": "P4/mmm", "property": "electric field gradients and quadrupole couplings", "method": {"name": "r²SCAN", "program": "our DFT code", "known_error": "In our tests on 74 crystals, 83 quadrupole couplings of various elements lay typically 10% from the measured ones, and within 25% four times in five, though small ones can be far off."}, "notes": ["The gradients are for atoms at rest. Vzz is the tensor's principal value of largest size. A coupling is the size of eQVzz/h, for the isotope's tabulated quadrupole moment Q (Stone, IAEA, INDC(NDS)-0833, 2021, and for Bi arXiv:2503.19488). The gradients are calculated with harder PAW data than usual, which can change the gradients at elements other than Bi by about a tenth.", "Spin–orbit coupling is left out, which can move the gradients at and beside Hf and Bi. In our tests it moved some heavy elements' by next to nothing, and Bi's in Bi₂Se₃ by over half.", "The gradient at Pd is what is left of large parts that cancel. In our repeats of gradients over 0.3 × 10²¹ V/m² that passed our other checks, our DFT code's and VASP's sizes differed by over a quarter at 3 of 36 sites of Pd and 12 of 55 of Pt."], "caution": "Some of these results are doubtful; see the notes after them.", "structure": {"cell": {"a": 3.517, "c": 6.342}, "sites": [["Hf", "1a", 0, 0, 0], ["Pd", "2h", 0.5, 0.5, 0.2139], ["Bi", "1b", 0, 0, 0.5]], "relaxed_in": "r²SCAN", "starting_structure": "a calculated one from the Alexandria database"}, "values": {"sites": {"Hf": {"Vzz_1e21_V_per_m2": 14.9, "asymmetry": 0.0, "isotope": "177Hf", "quadrupole_coupling_size_MHz": 1216, "highest_NQR_line_MHz": 261}, "Pd": {"Vzz_1e21_V_per_m2": -7.69, "asymmetry": 0.0, "isotope": "105Pd", "quadrupole_coupling_size_MHz": 123, "highest_NQR_line_MHz": 36.8}, "Bi": {"Vzz_1e21_V_per_m2": -47.1, "asymmetry": 0.0, "Vzz_axis": "along c (towards a neighbouring Hf)", "isotope": "209Bi", "quadrupole_coupling_size_MHz": 481, "highest_NQR_line_MHz": 80.2}}}, "ground_state": {"method": "r²SCAN", "program": "our DFT code", "energy_above_hull_meV_per_atom": 76, "magnetic_order": "none"}, "notes_on_the_results": {"notes": ["By Löwdin's projections, Bi's p orbital along the axis of Vzz holds 1.25 electrons, and the two across it 1.05 each on average. These counts move charge from anions to cations, so they compare only between sites with like neighbours, and to about 0.03 electron. In our tests an imbalance of under 0.2 electron followed the gradient poorly.", "At Hf and Pd, a coarser mesh of k-points may change the gradient by up to a quarter, or by 0.04 × 10²¹ V/m² where it is small."]}, "run_times": {"this_property": ["Our DFT code, r²SCAN single point with electric field gradients (4 atoms, 12,288 k-points, 800 eV cutoff): 46 s on 16 vCPUs (AMD EPYC).", "Our DFT code, r²SCAN single point with electric field gradients (4 atoms, 5,054 k-points, 800 eV cutoff): 69 s on 4 vCPUs (AMD EPYC).", "Our DFT code, r²SCAN single point (4 atoms, 2,700 k-points): 25 s on 4 vCPUs (AMD EPYC).", "Together these used 19 vCPU-minutes."]}}